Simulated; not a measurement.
{"formula": "LaCuTe2", "space_group": "P-42_1m", "property": "spin–orbit splittings at the band edges", "method": {"name": "r²SCAN with spin–orbit coupling", "program": "dft", "known_error": "In our tests on 11 semiconductors with no atom heavier than tellurium, r²SCAN's split-off energies were typically 5% under the measured ones (in Carrier and Wei, arXiv:cond-mat/0403409), while its gaps are usually too narrow, and its spin splittings have had only one test against measurement (Sakano et al., arXiv:1205.3005)."}, "notes": ["The bands, and so the gap, were made self-consistent with spin–orbit coupling, with no atom moved.", "Coordinates of k are in the reciprocal axes of the conventional cell.", "The remaining notes are on the crystal's structure and ground state.", "r²SCAN+rVV10 puts Cu's and Ag's filled d levels too high, so such a compound's gap is typically 0.6 to 1.1 eV too narrow, and can close."], "caution": "The crystal's structure or ground state is in some doubt; see the notes after the results.", "values": {"r²SCAN_gap_without_the_coupling_eV": 1.22, "r²SCAN_gap_with_the_coupling_eV": 1.18, "valence_top_at": "near k = (0.44, 0.44, 0.5)", "conduction_bottom_at": "Γ", "valence_spin_splitting_meV": 41, "conduction_spin_splitting_meV": 0, "conduction_spin_splitting_coefficient_α_eV_Å": 0.06}, "structure": {"cell": {"a": 7.096, "c": 5.071}, "sites": [["Cu", "2a", 0, 0, 0], ["La", "2c", 0, 0.5, 0.2974], ["Te", "4e", 0.197, 0.697, 0.7968]], "relaxed_in": "r²SCAN+rVV10", "starting_structure": "a guess, made by putting other elements into a structure that a learned potential had relaxed, and scaling its cell"}, "ground_state": {"method": "r²SCAN+rVV10", "program": "dft", "energy_above_hull_meV_per_atom": 231, "magnetic_order": "none"}, "notes_on_the_results": {"notes": ["Without the coupling, neither edge is a threefold level that lies clear of the other bands, so no split-off energy is given.", "Spins at the valence edge: the band's two branches lie 41 meV apart. The edge lies 0.078 Å⁻¹ from A, where time reversal makes them meet, and 27 meV higher than the band there. At A the level is fourfold, or nearly, so no one linear coefficient describes it. In the directions that were tried, a step of 0.004 Å⁻¹ parts the two levels nearest the gap as an α of up to 0.23 eV Å would, which doesn't count.", "Spins at the conduction edge: the band's two branches lie within 1 meV of each other. Near Γ they part by 2αk, with a linear coefficient α of 0.06 eV Å across [0 0 1] and next to nothing along it. The spins turn the opposite way to k as k goes round the point, in Dresselhaus's pattern. Their component along any one axis makes up at most 50% of their squared length, with each direction of k weighted by its splitting squared. Rashba's pattern makes up 0% of the spins' squared length, with the same weights.", "The remaining notes are on the crystal's structure and ground state.", "The crystal's relaxation moved far from the starting structure.", "Another structure of this formula, one built by analogy with a form of LaCuSe₂, in space group P2_1/c, lies 185 meV per atom below the crystal."]}, "run_times": {"this_property": ["r²SCAN single point, 2 runs (8 atoms): 10 s (48 k-points) and 13 s (144 k-points) on 4 vCPUs (AMD EPYC).", "r²SCAN single point with band energies, 2 runs (8 atoms, 48 k-points): 12 s (bands at 15 k-points) and 20 s (bands at 48 k-points) on 4 vCPUs (AMD EPYC).", "r²SCAN+SOC single point with band energies (8 atoms, 48 k-points, with a search for the band edges over many further k-points): 32 s on 16 vCPUs (AMD EPYC).", "Together these used 12 vCPU-minutes."]}}